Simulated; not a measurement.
{"formula": "C17H16Br2N2", "space_group": "P2_1", "property": "electric field gradients and quadrupole couplings", "method": {"name": "r²SCAN+rVV10", "program": "dft", "known_error": "In our tests on 74 crystals, 83 quadrupole couplings of various elements lay typically 10% from the measured ones, and within 25% four times in five, though small ones can be far off."}, "notes": ["The gradients are for atoms at rest. Vzz is the tensor's principal value of largest size. A coupling is the size of eQVzz/h, for the isotope's tabulated quadrupole moment Q (Stone, IAEA, INDC(NDS)-0833, 2021). A site's number counts its element's sites in the structure's order.", "Our tests had no ²H, and no ¹⁴N in a molecule. Where water or a CH₃, NH₃ or NH₄ group turns, a measured coupling is an average, and can be far smaller.", "The remaining notes are on the crystal's structure and ground state.", "In a crystal of molecules, the gap in r²SCAN+rVV10 was typically 35 to 45% narrower than by G₀W₀ in our tests."], "caution": "Some of these results are doubtful; see the notes after them.", "structure": {"cell": {"a": 7.613, "b": 8.228, "c": 11.872, "beta": 96.67}, "sites": [["C", "2a", 0.0325, 0, 0.4385], ["C", "2a", 0.0078, 0.4632, 0.4531], ["C", "2a", 0.0414, 0.5259, 0.7723], ["C", "2a", 0.0886, 0.4748, 0.6571], ["C", "2a", 0.1262, 0.9804, 0.649], ["C", "2a", 0.1756, 0.4011, 0.4422], ["C", "2a", 0.2534, 0.4031, 0.6468], ["C", "2a", 0.2738, 0.7987, 0.9036], ["C", "2a", 0.2795, 0.3589, 0.8455], ["C", "2a", 0.2935, 0.3688, 0.5372], ["C", "2a", 0.3118, 0.6459, 0.8606], ["C", "2a", 0.3415, 0.5591, 0.1623], ["C", "2a", 0.3863, 0.9303, 0.8996], ["C", "2a", 0.4119, 0.2606, 0.185], ["C", "2a", 0.4549, 0.414, 0.1474], ["C", "2a", 0.4743, 0.6288, 0.8167], ["C", "2a", 0.4767, 0.9688, 0.2336], ["H", "2a", -0.0059, 0.6513, 0.768], ["H", "2a", 0.0637, 0.0125, 0.7243], ["H", "2a", 0.0664, 0.9505, 0.2029], ["H", "2a", 0.1612, 0.0513, 0.4284], ["H", "2a", 0.1958, 0.8652, 0.6671], ["H", "2a", 0.2263, 0.0713, 0.6366], ["H", "2a", 0.1788, 0.2637, 0.8381], ["H", "2a", 0.2128, 0.3738, 0.359], ["H", "2a", 0.202, 0.5269, 0.1571], ["H", "2a", 0.2879, 0.2431, 0.2201], ["H", "2a", 0.3567, 0.6503, 0.0975], ["H", "2a", 0.3498, 0.0463, 0.9331], ["H", "2a", 0.3764, 0.3348, 0.9187], ["H", "2a", 0.3757, 0.9068, 0.1756], ["H", "2a", 0.3814, 0.6152, 0.2449], ["H", "2a", 0.42, 0.9907, 0.3126], ["N", "2a", 0.1918, 0.5137, 0.8615], ["N", "2a", 0.3706, 0.3603, 0.7442], ["Br", "2a", 0.0597, 0.8353, 0.9681], ["Br", "2a", 0.4902, 0.7626, 0.4839]], "relaxed_in": "r²SCAN+rVV10", "starting_structure": "a measured one from the Crystallography Open Database"}, "values": {"sites": {"C1": {"Vzz_1e21_V_per_m2": 2.36, "asymmetry": 0.2}, "C2": {"Vzz_1e21_V_per_m2": 2.83, "asymmetry": 0.25}, "C3": {"Vzz_1e21_V_per_m2": 2.38, "asymmetry": 0.45}, "C4": {"Vzz_1e21_V_per_m2": 2.3, "asymmetry": 0.37}, "C5": {"Vzz_1e21_V_per_m2": 0.75, "asymmetry": 0.56}, "C6": {"Vzz_1e21_V_per_m2": 2.07, "asymmetry": 0.29}, "C7": {"Vzz_1e21_V_per_m2": -1.76, "asymmetry": 0.45}, "C8": {"Vzz_1e21_V_per_m2": -3.21, "asymmetry": 0.89}, "C9": {"Vzz_1e21_V_per_m2": -2.55, "asymmetry": 0.82}, "C10": {"Vzz_1e21_V_per_m2": -3.24, "asymmetry": 0.95}, "C11": {"Vzz_1e21_V_per_m2": -1.78, "asymmetry": 0.35}, "C12": {"Vzz_1e21_V_per_m2": 0.88, "asymmetry": 0.17}, "C13": {"Vzz_1e21_V_per_m2": 2.09, "asymmetry": 0.27}, "C14": {"Vzz_1e21_V_per_m2": 2.27, "asymmetry": 0.28}, "C15": {"Vzz_1e21_V_per_m2": 2.93, "asymmetry": 0.21}, "C16": {"Vzz_1e21_V_per_m2": 2.48, "asymmetry": 0.28}, "C17": {"Vzz_1e21_V_per_m2": 2.34, "asymmetry": 0.52}, "H1": {"Vzz_1e21_V_per_m2": 2.73, "asymmetry": 0.07, "isotope": "2H", "quadrupole_coupling_size_MHz": 0.189, "highest_NQR_line_MHz": 0.145}, "H2": {"Vzz_1e21_V_per_m2": 2.81, "asymmetry": 0.04, "isotope": "2H", "quadrupole_coupling_size_MHz": 0.194, "highest_NQR_line_MHz": 0.147}, "H3": {"Vzz_1e21_V_per_m2": 2.66, "asymmetry": 0.05, "isotope": "2H", "quadrupole_coupling_size_MHz": 0.184, "highest_NQR_line_MHz": 0.14}, "H4": {"Vzz_1e21_V_per_m2": 2.85, "asymmetry": 0.08, "isotope": "2H", "quadrupole_coupling_size_MHz": 0.197, "highest_NQR_line_MHz": 0.152}, "H5": {"Vzz_1e21_V_per_m2": 2.75, "asymmetry": 0.02, "isotope": "2H", "quadrupole_coupling_size_MHz": 0.19, "highest_NQR_line_MHz": 0.144}, "H6": {"Vzz_1e21_V_per_m2": 2.8, "asymmetry": 0.04, "isotope": "2H", "quadrupole_coupling_size_MHz": 0.193, "highest_NQR_line_MHz": 0.147}, "H7": {"Vzz_1e21_V_per_m2": 2.67, "asymmetry": 0.03, "isotope": "2H", "quadrupole_coupling_size_MHz": 0.185, "highest_NQR_line_MHz": 0.14}, "H8": {"Vzz_1e21_V_per_m2": 2.93, "asymmetry": 0.07, "isotope": "2H", "quadrupole_coupling_size_MHz": 0.202, "highest_NQR_line_MHz": 0.156}, "H9": {"Vzz_1e21_V_per_m2": 2.81, "asymmetry": 0.04, "isotope": "2H", "quadrupole_coupling_size_MHz": 0.194, "highest_NQR_line_MHz": 0.147}, "H10": {"Vzz_1e21_V_per_m2": 2.9, "asymmetry": 0.08, "isotope": "2H", "quadrupole_coupling_size_MHz": 0.201, "highest_NQR_line_MHz": 0.155}, "H11": {"Vzz_1e21_V_per_m2": 2.83, "asymmetry": 0.04, "isotope": "2H", "quadrupole_coupling_size_MHz": 0.195, "highest_NQR_line_MHz": 0.149}, "H12": {"Vzz_1e21_V_per_m2": 2.89, "asymmetry": 0.08, "isotope": "2H", "quadrupole_coupling_size_MHz": 0.2, "highest_NQR_line_MHz": 0.154}, "H13": {"Vzz_1e21_V_per_m2": 2.65, "asymmetry": 0.03, "isotope": "2H", "quadrupole_coupling_size_MHz": 0.183, "highest_NQR_line_MHz": 0.139}, "H14": {"Vzz_1e21_V_per_m2": 2.65, "asymmetry": 0.05, "isotope": "2H", "quadrupole_coupling_size_MHz": 0.183, "highest_NQR_line_MHz": 0.14}, "H15": {"Vzz_1e21_V_per_m2": 2.72, "asymmetry": 0.04, "isotope": "2H", "quadrupole_coupling_size_MHz": 0.188, "highest_NQR_line_MHz": 0.142}, "H16": {"Vzz_1e21_V_per_m2": 2.7, "asymmetry": 0.07, "isotope": "2H", "quadrupole_coupling_size_MHz": 0.187, "highest_NQR_line_MHz": 0.143}, "N1": {"Vzz_1e21_V_per_m2": -10.8, "asymmetry": 0.12, "isotope": "14N", "quadrupole_coupling_size_MHz": 5.36, "highest_NQR_line_MHz": 4.18}, "N2": {"Vzz_1e21_V_per_m2": -10.9, "asymmetry": 0.11, "isotope": "14N", "quadrupole_coupling_size_MHz": 5.37, "highest_NQR_line_MHz": 4.17}, "Br1": {"Vzz_1e21_V_per_m2": 74.1, "asymmetry": 0.15, "Vzz_axis": "towards a neighbouring C", "isotope": "79Br", "quadrupole_coupling_size_MHz": 553, "highest_NQR_line_MHz": 278}, "Br2": {"Vzz_1e21_V_per_m2": 74.3, "asymmetry": 0.11, "Vzz_axis": "towards a neighbouring C", "isotope": "79Br", "quadrupole_coupling_size_MHz": 555, "highest_NQR_line_MHz": 278}}}, "ground_state": {"method": "r²SCAN+rVV10", "program": "dft", "energy_above_hull_meV_per_atom": 253, "magnetic_order": "none"}, "notes_on_the_results": {"notes": ["By Löwdin's projections, Br1's p orbital along the axis of Vzz holds 1.20 electrons, and the two across it 1.94 each on average; Br2's p orbital along the axis of Vzz holds 1.21 electrons, and the two across it 1.94 each on average. These counts move charge from anions to cations, so they compare only between sites with like neighbours, and to about 0.03 electron. In our tests such counts followed large changes of a gradient, but not always those of about 10%.", "Where the asymmetry is near 1, Vzz's sign and axis say little."]}, "run_times": {"this_property": ["r²SCAN+rVV10 single point with electric field gradients (74 atoms, 60 k-points): 47 s on 16 vCPUs (Intel Xeon).", "r²SCAN+rVV10 single point (74 atoms, 60 k-points): 63 s on 16 vCPUs (Intel Xeon).", "Together these used 29 vCPU-minutes."]}}